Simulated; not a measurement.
{"formula": "Gd2O2(CO3)", "space_group": "Cmcm", "property": "magnetic ground state among collinear orders", "method": {"name": "r²SCAN", "program": "dft", "known_error": "On compounds whose moments are Gd's in our tests, it told rightly whether a magnet has a net moment or is an antiferromagnet in 74 of 88, and gave a net moment to 14 of the 68 antiferromagnets. Its competing phases and elements may have used any of our builds. Put on one zero, their energies agreed within 0.13 meV per atom in nine of ten, but about one magnetic run in fifty ended in another state."}, "notes": ["The moments are spins alone, and a site's is that within a sphere whose radius is about 0.4 of its atom's shortest bond.", "The gap in r²SCAN is typically 20 to 30% too narrow, by our tests."], "caution": "Some of these results are doubtful; see the notes after them.", "values": {"magnetic_order": "antiferromagnetic", "kind_of_order_is_decided_in_this_method": true, "net_moment_μB_per_formula_unit": 0.0, "site_moments_μB": {"Gd": [6.87, -6.87]}, "list_of_orders": [{"order": "the ground state's order (spins opposed in all of the Gd–Gd pairs at 3.65 Å, all at 3.67 Å and all at 4.78 Å)", "energy_meV_per_magnetic_atom": -2.9}, {"order": "spins opposed in all of the Gd–Gd pairs at 3.65 Å, all at 3.67 Å and none at 4.78 Å", "energy_meV_per_magnetic_atom": -2.8}, {"order": "spins opposed in half of the Gd–Gd pairs at 3.65 Å, all at 3.67 Å and all at 4.78 Å", "energy_meV_per_magnetic_atom": -2.7}, {"order": "spins opposed in half of the Gd–Gd pairs at 3.65 Å, all at 3.67 Å and none at 4.78 Å", "energy_meV_per_magnetic_atom": -2.6}, {"order": "parallel spins", "energy_meV_per_magnetic_atom": 0}]}, "structure": {"cell": {"a": 3.826, "b": 6.915, "c": 15.305}, "sites": [["Gd", "8f", 0, 0.1651, 0.0939], ["C", "4c", 0, 0.428, 0.25], ["O", "4c", 0, 0.2444, 0.25], ["O", "8f", 0, 0.1638, 0.5574], ["O", "8f", 0, 0.4843, 0.6757]], "relaxed_in": "r²SCAN", "starting_structure": "a calculated one, made by putting other elements into a structure from the Materials Project or the Crystallography Open Database and relaxing it with the learned potential PET-OMat"}, "ground_state": {"method": "r²SCAN", "program": "dft", "energy_above_hull_meV_per_atom": 0}, "notes_on_the_results": {"notes": ["By their coarse meshes of k-points, the list's energies can be several meV off.", "Spins are opposed in all of the Gd–Gd pairs at 3.65 Å and in all at 3.67 Å. The spins form alternating (001) layers, 2.9 to 4.8 Å apart. The pairs that O bridges at over 140° are Gd–O–Gd at 4.78 Å (154°), all opposed.", "This is the lowest state found from 13 collinear starts. The list's distances and energies, per Gd, are from rougher runs with fewer k-points, on the structure relaxed from parallel spins. With the full k-points, and relaxed only where that promised a gain, this state lies 2.9 meV per Gd below parallel spins. Relaxing this order promised next to no gain, so its structure is the one to which the parallel start relaxed. The list leaves out further states, from −2.6 up."]}}